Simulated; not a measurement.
{"formula": "Co2Ge", "space_group": "Pnma", "property": "vacancy", "of": {"defect": "Ge vacancy", "ends_as": "Co on Ge's site beside a vacancy of Co", "charge": 0}, "method": {"name": "r²SCAN supercell, relaxed in a fixed cell", "program": "dft", "known_error": "In 25 pure metals the vacancy's energy was 0.3 eV from the measured one on average and up to 1.1 eV off; no alloy or metallic compound was checked, and of magnetic compounds only two oxides, whose O vacancies were 0.3 and 0.9 eV too high."}, "notes": ["It is in a ferromagnetic supercell of 72 atoms that repeats every 9.5 Å.", "In the compound the chemical potential of Ge is at most its element's, and wherever it is lower, the vacancy costs less by as much.", "The remaining notes are on the crystal's structure and ground state.", "r²SCAN puts the magnetic metals Cr, Fe and Co too low in energy beside many of their compounds, so one that has been made can seem unstable, most of all where that element is among its competing phases.", "r²SCAN can give a metal moments that are too large, or that the real one lacks, and can choose the wrong order."], "values": {"formation_energy_with_its_atom_put_in_its_element_eV": 0.91, "the_same_with_no_atom_moved_eV": 2.32, "element_as": "Ge (space group Fd-3m)", "change_of_net_moment_muB": 4.7}, "structure": {"cell": {"a": 4.988, "b": 3.819, "c": 7.144}, "sites": [["Co", "4c", 0.0365, 0.25, 0.2236], ["Co", "4c", 0.1743, 0.25, 0.5624], ["Ge", "4c", 0.2033, 0.25, 0.8954]], "relaxed_in": "r²SCAN", "starting_structure": "a calculated one from the Materials Project"}, "ground_state": {"method": "r²SCAN", "program": "dft", "energy_above_hull_meV_per_atom": 81, "magnetic_order": "ferromagnetic"}, "notes_on_the_results": {"notes": ["Relaxing moves the nearest atoms: 10 Co by between 2.20 Å inwards and 0.05 Å outwards. One Co atom moves into the empty site and leaves its own, so the defect is an antisite beside a vacancy of Co. The distances that shorten by 0.4 Å or more, to under 3.6 Å, are 1 Co–Co from 3.82 to 2.36 Å, 1 Co–Co from 4.69 to 2.41 Å, 1 Co–Co from 4.12 to 2.42 Å, 1 Co–Co from 3.87 to 2.55 Å, 1 Co–Co from 4.57 to 2.69 Å, 1 Co–Ge from 4.65 to 3.10 Å and 2 more, which may include new bonds.", "A learned potential (PET-OMat) gave DFT its first guess. It also pushed the atoms around this vacancy to look for other minima, and the lowest that it reached in that way led DFT to the form that counts. Such a search can miss a still lower one. Also relaxed: the same site from its first guess, 0.68 eV higher (its largest move is Co's 0.39 Å and its shortest new contact is Co–Co at 3.17 Å). That comparison is only on the relaxation's coarser k-points."]}, "run_times": {"this_property": ["The learned potential PET-OMat, relaxations of a supercell with a vacancy (71 atoms, 1 defect position): 28 s on 16 vCPUs (AMD EPYC).", "r²SCAN relaxation in a fixed cell, 4 runs (24 k-points, spin-polarised): from 5.6 min (72 atoms, 4 steps) to 22 min (71 atoms, 12 steps) on 16 vCPUs (AMD EPYC), summing to 50 min.", "r²SCAN single point, 3 runs (spin-polarised): from 28 s (12 atoms, 144 k-points) to 5.8 min (71 atoms, 24 k-points) on 16 vCPUs (AMD EPYC), summing to 8.5 min.", "r²SCAN single point (71 atoms, 180 k-points, spin-polarised): 15 min on 32 vCPUs (AMD EPYC).", "Together these used 24 vCPU-hours.", "Its runs, timed or not, include those on the perfect crystal, but not any shared ones behind its element's energy."]}}